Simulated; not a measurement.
{"formula": "Ag2CuPO4", "space_group": "P1", "property": "Bader charges", "method": {"name": "r²SCAN, with Bader's analysis of the density", "program": "our DFT code", "known_error": "In our tests on over 100 crystals, our DFT code's and VASP's mean charges of an element differed by 0.01 e in the median, and by about 0.3 e at most, in perchlorates, where our DFT code's match a calculation with all the electrons."}, "notes": ["A Bader charge is not an oxidation state: in a salt it's usually smaller, and in an alloy it also counts how the atoms share the space.", "Our own script averages the atoms' charges, and gives any maximum of the density on a bond between two like atoms of a non-metal or metalloid to those atoms.", "The remaining notes are on the crystal's structure and ground state.", "r²SCAN binds monovalent Cu in oxides too weakly against divalent Cu and the metal, by about 0.1 eV for each Cu atom in our test against measurement. So it makes Cu₂O unstable against CuO and Cu, though the real one is stable.", "r²SCAN puts Cu's and Ag's filled d levels too high, so such a compound's gap is typically 0.8 to 1.5 eV too narrow, and can close."], "structure": {"cell": {"a": 4.943, "b": 4.941, "c": 5.217, "alpha": 63.92, "beta": 63.77, "gamma": 84.57}, "sites": [["Ag", "1a", 0, 0, 0], ["Ag", "1a", 0.2493, 0.817, 0.4754], ["Cu", "1a", 0.3914, 0.6081, 0.032], ["P", "1a", 0.6972, 0.2441, 0.5153], ["O", "1a", 0.0062, 0.4254, 0.3734], ["O", "1a", 0.4409, 0.3694, 0.7192], ["O", "1a", 0.6313, 0.2416, 0.2531], ["O", "1a", 0.7284, 0.9109, 0.7309]], "relaxed_in": "r²SCAN", "starting_structure": "a calculated one from the Alexandria database"}, "values": {"mean_charges_e": {"Ag": 0.6, "Cu": 0.85, "P": 3.85, "O": -1.47}, "mean_basin_volumes_Å3": {"Ag": 18.2, "Cu": 11.1, "P": 2.8, "O": 12.9}}, "ground_state": {"method": "r²SCAN", "program": "our DFT code", "energy_above_hull_meV_per_atom": 67, "magnetic_order": "none"}, "run_times": {"this_property": ["Our DFT code, r²SCAN single point with Bader charges (8 atoms, 392 k-points): 39 s on 4 vCPUs (AMD EPYC)."]}}